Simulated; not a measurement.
{"formula": "GaUBr5", "space_group": "C2/c", "property": "orbital make-up of the electronic states", "method": {"name": "r²SCAN+U (U = 1 eV on uranium), with Löwdin's projections of the states", "program": "dft", "known_error": "We haven't tested it with a U on an f shell, and without a U another choice of orbitals often changes a share by 10 to 60% of itself, and typically moves a centre by 0.1 eV, or by 0.3 for an early metal's d and 0.7 for a metal's p."}, "notes": ["The DFT code projects the states on free atoms' orbitals, made orthogonal by Löwdin's method, and our own script averages over energy, so counts and shares are approximate.", "A shell's centre is the mean energy of the middle 80% of its filled states, over all its element's atoms, and its marks are the means around their 10% and 90% points. Its count includes its share of the bonds, so a formally empty shell has one too.", "Energies are from the valence-band top, and states are counted down to −12 eV, or −17 for Ga 4s, Ga 4p, U 6d and Br 4p. A shell may have gaps between its marks, so its centre is a mean and needn't be a level. Weight in a distant band can pull a mark far out, and the centre too.", "The U lowers the filled states of the shell that it acts on and raises the empty ones, so these figures depend on its size.", "In reality the 5f states of U are much changed by spin–orbit coupling and by correlation, which are left out, so their figures are only a rough guide.", "The shares of the highest filled and the lowest empty state are means over any states that are degenerate with them. Those within 0.3 eV can differ, since a flatter band nearby can outweigh that state.", "The rest of the states lies in shells that aren't named, such as most elements' outer s, or in no orbital, as between the atoms. Most metals' empty p shells aren't projected on, so their neighbours' counts and shares take in part of that weight.", "The d shell of U is wide enough to take in part of the neighbours' states, so its weight in the filled states can be too high.", "These states are calculated without spin–orbit coupling, which would split Br 4p.", "The remaining notes are on the crystal's structure and ground state.", "The ground state's moments on uranium are the spins alone, without the orbital moments that spin–orbit coupling brings. The real moments on uranium, and their order, may be quite different, or they may vanish.", "In our tests on UO₂, CeO₂ and CeF₃, the gap in r²SCAN+U was about 1 to 3 eV too narrow (against the measured gaps in Chen and Kaltsoyannis, J. Phys. Chem. C 126, 11426, 2022; Lukens et al., Chemical Science, 2023; and Itoh et al., Journal of Luminescence, 2009).", "With spin–orbit coupling a gap in r²SCAN+U is usually too narrow, so it needn't be nearer the real one than the gap without.", "r²SCAN+U can choose the wrong magnetic order, or give one to a crystal that really has none."], "caution": "The crystal's structure or ground state is in some doubt; see the notes after the results.", "structure": {"cell": {"a": 12.398, "b": 8.853, "c": 10.871, "beta": 114.84}, "sites": [["Ga", "4e", 0, 0.4968, 0.25], ["U", "4a", 0, 0, 0], ["Br", "4e", 0, 0.1116, 0.25], ["Br", "8f", 0.0782, 0.2861, 0.9713], ["Br", "8f", 0.2288, 0.0936, 0.64]], "relaxed_in": "r²SCAN+U (U = 1 eV on uranium)", "starting_structure": "a calculated one from the Alexandria database"}, "values": {"filled_shells": {"Ga 4s": {"electrons_per_atom": 1.9, "centre_eV": -2.97, "lower_mark_eV": -4.6, "upper_mark_eV": -0.3}, "Ga 4p": {"electrons_per_atom": 0.8, "centre_eV": null, "lower_mark_eV": null, "upper_mark_eV": -1.2}, "U 6d": {"electrons_per_atom": 2.2, "centre_eV": null, "lower_mark_eV": null, "upper_mark_eV": -1.6}, "U 5f": {"electrons_per_atom": 2.8, "centre_eV": -0.83, "lower_mark_eV": -2.0, "upper_mark_eV": -0.2}, "Br 4p": {"electrons_per_atom": 5.2, "centre_eV": -1.97, "lower_mark_eV": -3.3, "upper_mark_eV": -1.0}}, "shares_within_0.3_eV_of_the_valence_band_top_percent": {"U 5f": 41, "Br 4p": 40, "Ga 4s": 15, "Ga 4p": 1, "U 6d": 1, "the rest": 2}, "shares_within_0.3_eV_of_the_conduction_band_bottom_percent": {"U 5f": 88, "Br 4p": 9, "Ga 4p": 1, "the rest": 1}, "shares_of_the_highest_filled_state_percent": {"U 5f": 42, "Br 4p": 40, "Ga 4s": 17, "the rest": 1}, "shares_of_the_lowest_empty_state_percent": {"U 5f": 91, "Br 4p": 6, "Ga 4p": 1, "the rest": 1}, "other_spins_edge_below_the_valence_band_top_eV": 0.21, "other_spins_edge_above_the_conduction_band_bottom_eV": 1.02, "top_and_bottom_have_opposite_spins": false}, "ground_state": {"method": "r²SCAN+U", "program": "dft", "energy_above_hull_meV_per_atom": 148, "magnetic_order": "ferromagnetic", "kind_of_order_is_decided_in_this_method": false}, "notes_on_the_results": {"notes": ["Part of Ga 4p lies far down, among the s bands, which pull its lower mark down to −14.1 eV, and can pull its centre too, which comes out at −4.07 eV, so neither is given as a value.", "Part of U 6d lies far down, among the s bands, which pull its lower mark down to −14.3 eV, and can pull its centre too, which comes out at −4.18 eV, so neither is given as a value.", "The remaining notes are on the crystal's structure and ground state.", "The magnetic order is undecided, since the lowest states are too close to rank with confidence.", "The gap depends on the order: in r²SCAN+U and on the same k-points, another state, with opposed spins and no net moment, has a gap that is 0.06 eV wider.", "The electrons with a U may settle in several states, and this is the lowest that a search found in this cell."]}, "run_times": {"this_property": ["r²SCAN+U single point with density of states (14 atoms, 48 k-points, 384-point k-mesh for the density of states, spin-polarised): 2.1 min on 16 vCPUs (Intel Xeon)."]}}